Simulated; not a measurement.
{"formula": "CaLa2IrO6", "space_group": "P2_1/c", "property": "band gap and magnetic moments under pressure", "method": {"name": "r²SCAN, from cells of slightly less and more volume with the shape and atoms relaxed, at 0 K", "program": "The DFT code (and the DFT code for the ground state's spin–orbit coupling)", "known_error": "In our tests of r²SCAN on nine mostly stiff crystals without moments, the gap's dE/d ln V was on average 1.0 eV from the measured one and its dE/dP 7 meV per GPa, though a soft crystal's error per GPa can be many times that, and those tests say nothing of a magnet's slopes."}, "notes": ["The remaining notes are on the crystal's structure and ground state.", "The ground state's two gaps alone don't show whether spin–orbit coupling has inverted the bands.", "The magnetic orders were compared without spin–orbit coupling, which is strong on Ir, and can change which is lowest.", "r²SCAN can choose the wrong magnetic order, or give one to a crystal that really has none."], "caution": "Some of these results are doubtful; see the notes after them.", "structure": {"cell": {"a": 5.69, "b": 5.953, "c": 9.878, "beta": 124.78}, "sites": [["Ca", "2a", 0, 0, 0], ["La", "4e", 0.2688, 0.0598, 0.7485], ["Ir", "2d", 0.5, 0, 0.5], ["O", "4e", 0.1587, 0.0372, 0.2676], ["O", "4e", 0.2635, 0.6894, 0.0561], ["O", "4e", 0.3819, 0.2181, 0.0591]], "relaxed_in": "r²SCAN", "starting_structure": "a calculated one from the Alexandria database"}, "values": {"gap_slope_with_pressure_meV_per_GPa": -3.7, "gap_slope_with_log_volume_eV": 0.56, "least_direct_gap_slope_with_log_volume_eV": 0.09, "log_moment_slope_with_log_volume": 0.1, "hydrostatic_bulk_modulus_GPa": 153}, "ground_state": {"method": "r²SCAN", "program": "The DFT code, and the DFT code for spin–orbit coupling, in r²SCAN's locally collinear form", "energy_above_hull_meV_per_atom": 15, "band_gap_eV": 0.28, "band_gap_with_spin_orbit_eV": 0.43, "magnetic_order": "ferromagnetic", "kind_of_order_is_decided_in_this_method": false}, "notes_on_the_results": {"notes": ["With 1% less and more volume (steps of 0.01 in ln V), and the shape and atoms relaxed, in the same magnetic order, the pressure changes by +1.57 and −1.50 GPa, which is a bulk modulus of 153 GPa. Each 1% of volume changes a by 0.32%, b by 0.31% and c by 0.35%, and the angles too.", "The r²SCAN gap changes by −5 meV when squeezed and by +7 meV when stretched, so dE/d ln V is 0.56 eV and dE/dP is −3.7 meV per GPa.", "The least direct gap changes by 0 meV when squeezed and by +2 meV when stretched, so its dE/d ln V is 0.09 eV and its dE/dP is −0.6 meV per GPa. The two sides differ, so that slope is rough.", "The integral of the spin density's size, which is 0.11 μB per atom, changes by −0.10% when squeezed and by +0.10% when stretched, so d ln m/d ln V is 0.10. The net moment doesn't change.", "A slope of under 1 eV in the volume is within the method's error, so even its sign is unsure.", "Spin–orbit coupling may invert the bands, and these values, which leave it out, could then be far off.", "The remaining notes are on the crystal's structure and ground state.", "The magnetic order is undecided, since the lowest states are too close to rank with confidence.", "The gap depends on the order: in r²SCAN and on the same k-points, another state, with opposed spins and no net moment, has a gap that is 0.06 eV wider.", "Without a U, the gap in r²SCAN of a compound with moments on an open d shell can be several times too narrow.", "Spin–orbit coupling takes the ground state's largest spin moment from 0.50 to 0.10 μB.", "The two runs' gaps are 0.43 eV with the coupling and 0.30 eV without it. The gap with the coupling is given as it stands, so its difference from the ground state's own gap includes the change of PAW data. With the coupling, single spins ended up to 57° from their starting order and axis, so its changes include that.", "With spin–orbit coupling, Ir's spin density can point many ways within each atom, and r²SCAN has no unique form for that. The run with it takes the locally collinear form, which follows the spin's direction at each point. The gap and Ir's spin can depend strongly on that choice, and on the code. The projected form, which is the DFT code's default and takes only the spin along one axis, tends to give narrower gaps, and the multicollinear form wider ones. None is known to be the most accurate."]}, "run_times": {"this_property": ["r²SCAN relaxation in a fixed cell, 9 runs (20 atoms, 150 k-points, spin-polarised): from 30 s (1 step) to 96 s (5 steps) on 16 vCPUs, summing to 8.4 min.", "r²SCAN single point with band energies, 3 runs (20 atoms, 150 k-points, bands at 164 k-points, spin-polarised): 46 to 71 s each on 16 vCPUs, summing to 2.8 min.", "Together these used 3.0 vCPU-hours."]}}